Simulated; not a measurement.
{"series": "Ta(CH3O)*, on the clean faces of conductors", "what_changes": "the face", "about": "These values are gathered from the members' own records, and the series may have further members that aren't given here. A pair of members is compared in the methods that have both. The methods disagree on it if two put it in opposite orders, each by more than any stated margin, and it's otherwise too close to tell if one is within that margin. Signs are counted likewise. A percentage is null where the mean size is within the margin. Agreement between methods doesn't show that they're right.", "quantities": [{"quantity": "the energy of Ta(solid) + CH4(g) + H2O(g) → Ta(CH3O)* + 1.5 H2(g), in eV", "methods_and_checks": ["Plane-wave PAW DFT. rev-vdW-DF2 made the structures and vibrations, from starts that learned potentials proposed, and r²SCAN+rVV10, optB88-vdW and RPBE are single points on those structures. optB88-vdW is close kin to rev-vdW-DF2, so their agreement shows little, and RPBE has no dispersion, so it binds large fragments too weakly. A star marks what is adsorbed. Each fragment is alone in its cell on a clean face, where a film that grows is crowded and rough. Energies are electronic, with no zero-point energy unless they say so. Against 9 binding energies of H, O and small molecules on Ru, Rh and Ir, derived from measurements, the mean absolute error was 0.33 eV (29% of the mean size) in rev-vdW-DF2, 0.49 (43%) in r²SCAN+rVV10, 0.33 (29%) in optB88-vdW and 0.29 (25%) in RPBE. In rev-vdW-DF2, all of them were too strong. RPBE's error is mostly that of NH₃ and two alkanes, which it binds too weakly or not at all. In rev-vdW-DF2, 7 differences between them of over 0.2 eV (0.61 on average) were 25% off, and 100% had the right sign. So rev-vdW-DF2 missed our pass mark (0.2 eV and 25%, with differences under 50% off and 85% right in sign). Trends between faces are barely tested. No measured case had a halogen, a precursor or a large ligand, or was on Mo or a compound. In all 26 whole reactions that were checked against tabulated enthalpies (of metal halides, carbonyls and RuO₄), all four methods put the way from the gaseous precursor to the film too far uphill, by a mean 1.6 to 1.9 eV a molecule (47% to 57% of the mean size). Their spread doesn't show this error, and how it's shared among the steps is unknown."], "members": [{"member": "Al₃Ta(110)", "rev-vdW-DF2": 1.18, "r²SCAN+rVV10": 1.23, "optB88-vdW": 1.04, "RPBE": 1.33}, {"member": "TaSi₂(10-12)", "rev-vdW-DF2": -0.34, "r²SCAN+rVV10": -0.43, "optB88-vdW": -0.39, "RPBE": -0.1}, {"member": "ε-TaN(10-11)", "rev-vdW-DF2": -0.05, "r²SCAN+rVV10": 0.03, "optB88-vdW": -0.2, "RPBE": 0.44}], "agreement": {"margin": 0.05, "all methods but RPBE": {"on_each_member's_sign": {"agree": 2, "disagree": 0, "too_close_to_tell": 1}, "on_each_pair's_order": {"agree": 3, "disagree": 0}}, "all methods": {"on_each_member's_sign": {"agree": 2, "disagree": 1}, "on_each_pair's_order": {"agree": 3, "disagree": 0}}, "r²SCAN+rVV10 against rev-vdW-DF2": {"on_each_member's_sign": {"agree": 2, "disagree": 0, "too_close_to_tell": 1}, "on_each_pair's_order": {"agree": 3, "disagree": 0}, "mean_difference": 0.0133, "mean_absolute_difference_as_percent_of_the_mean_size": 14.0, "mean_absolute_difference_in_changes_between_members_as_percent_of_their_mean_size": 11.2}, "optB88-vdW against rev-vdW-DF2": {"on_each_member's_sign": {"agree": 2, "disagree": 0, "too_close_to_tell": 1}, "on_each_pair's_order": {"agree": 3, "disagree": 0}, "mean_difference": -0.113, "mean_absolute_difference_as_percent_of_the_mean_size": 21.7, "mean_absolute_difference_in_changes_between_members_as_percent_of_their_mean_size": 6.6}, "RPBE against rev-vdW-DF2": {"on_each_member's_sign": {"agree": 2, "disagree": 0, "too_close_to_tell": 1}, "on_each_pair's_order": {"agree": 3, "disagree": 0}, "mean_difference": 0.293, "mean_absolute_difference_as_percent_of_the_mean_size": 56.1, "mean_absolute_difference_in_changes_between_members_as_percent_of_their_mean_size": 22.4}}}]}